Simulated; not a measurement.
{"formula": "SrRuO4", "space_group": "I4_1/a", "property": "surface energy and band edges", "of": {"face": "(1 1 2)", "termination": "O, with O at 0.88 Å beneath it as cut"}, "method": {"name": "r²SCAN on a slab, with HSE06 for the band edges that are marked so", "program": "our DFT code", "known_error": "Magnets with a gap are untested, and on ten faces of other crystals ionisation energies were on average 0.8 eV too low in r²SCAN and 0.4 eV off in HSE06, and up to 1.7 and 1.1 too low."}, "notes": ["The slab was started in the crystal's magnetic order, and no other was tried at the face.", "The band edges are the crystal's own, and leave out the face's states in the gap.", "The moments are sizes, for each element's outermost atoms, however deep those lie. Each is within a sphere whose radius is about 0.4 of its atom's shortest bond, so a change in that bond at the face changes the value by that alone.", "The cut isn't flat, but goes round some atoms.", "The cut breaks 14.7 Sr–O (2.59 Å) bonds per nm², for the two new faces together.", "The slab's atoms weren't shaken in DFT, so any distortion that orders the orbitals at the face may have been missed. In our tests with a U on six faces whose ions have a choice of orbitals, shaking lowered two surface energies, by 12 and 23%.", "The slab is bare and stoichiometric. A learned potential (PET-OMat) chose its cut and starting positions, from which r²SCAN relaxed it, with its middle held. A reconstruction may have been missed.", "The remaining notes are on the crystal's structure and ground state.", "r²SCAN can choose the wrong magnetic order, or give one to a crystal that really has none."], "caution": "The crystal's structure or ground state is in some doubt; see the notes after the results.", "values": {"surface_energy_J_per_m2": 0.55, "ionisation_energy_eV": 5.45, "electron_affinity_eV": 4.56, "ionisation_energy_hse06_eV": 6.5, "electron_affinity_hse06_eV": 4.33, "gap_at_face_eV": 0.73, "filled_surface_states_above_valence_top_eV": 0.16, "tensile_surface_stress_averaged_over_directions_N_per_m": 0.7, "outer_atoms_move_out_from_slab_middle_A": {"O": 0.05}, "moment_within_spheres_of_topmost_atoms_μB": {"Ru": 0.76}, "their_moment_within_spheres_in_the_crystal_μB": {"Ru": 0.8}}, "structure": {"origin_choice": 2, "cell": {"a": 5.379, "c": 12.095}, "sites": [["Sr", "4a", 0, 0.25, 0.125], ["Ru", "4b", 0, 0.25, 0.625], ["O", "16f", 0.1367, 0.0101, 0.7052]], "relaxed_in": "r²SCAN", "starting_structure": "a calculated one from the Open Quantum Materials Database", "slab": {"atoms": 72, "thickness_A": 19.3, "surface_cell": {"a": 7.14, "b": 7.61, "gamma": 90.0}}}, "ground_state": {"method": "r²SCAN", "program": "our DFT code", "energy_above_hull_meV_per_atom": 0, "magnetic_order": "antiferromagnetic"}, "notes_on_the_results": {"notes": ["The remaining notes are on the crystal's structure and ground state.", "An estimate puts this formula's other structure higher. It rests on a stored DFT result in VASP's r²SCAN, shifted by a fit to the scale of our DFT code's r²SCAN. Only the shift depends on a structure that a learned potential relaxed.", "Without a U, the gap in r²SCAN of a compound with moments on an open d shell can be several times too narrow.", "The ground state leaves out spin–orbit coupling, which is strong on Ru, and can change or remove the moments, and with them the order and any gap."]}, "run_times": {"this_property": ["The learned potential PET-OMat, first guess at the structure, which DFT may not use (24 atoms): 9 s on 4 vCPUs (AMD EPYC).", "The learned potential PET-OMat, screening and relaxations of candidate slabs, 4 runs: from 3.0 min (at most 96 atoms, 1 face) to 11 min (at most 200 atoms, 5 faces) on 16 vCPUs (AMD EPYC), summing to 28 min.", "Our DFT code, r²SCAN relaxation in a fixed cell, 9 runs (spin-polarised, cell with vacuum): from 82 s (48 atoms, 9 k-points, 13 steps) to 6.4 min (120 atoms, 12 k-points, 7 steps) on 16 vCPUs, summing to 25 min.", "Our DFT code, r²SCAN single point, 16 runs (spin-polarised): from 23 s (24 atoms, 84 k-points) to 2.5 min (120 atoms, 12 k-points, cell with vacuum) on 16 vCPUs (AMD EPYC), summing to 17 min.", "Our DFT code, r²SCAN single point with band energies, 6 runs (spin-polarised): from 11 s (24 atoms, 3×3×3 k-mesh, bands at 1 k-point) to 4.8 min (120 atoms, 12 k-points, bands at 17 k-points, cell with vacuum) on 16 vCPUs (AMD EPYC), summing to 14 min.", "Our DFT code, HSE06 single point with band energies (24 atoms, 3×3×3 k-mesh, bands at 1 k-point, spin-polarised): 58 s on 16 vCPUs (AMD EPYC).", "Our DFT code, HSE06 single point, 2 runs (48 atoms, 9 k-points, spin-polarised, cell with vacuum): 40 to 90 min each on 16 vCPUs.", "Our DFT code, HSE06 single point, 2 runs (72 atoms, 6 k-points, spin-polarised, cell with vacuum): 65 to 81 min each on 32 vCPUs (AMD EPYC).", "Together these used 135 vCPU-hours.", "These runs were for 5 cuts of its faces together."]}}